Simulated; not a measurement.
{"formula": "Cu2PdTe6", "space_group": "P-31m", "property": "electric field gradients and quadrupole couplings", "method": {"name": "r²SCAN+rVV10", "program": "our DFT code", "known_error": "In our tests on 74 crystals, 83 quadrupole couplings of various elements lay typically 10% from the measured ones, and within 25% four times in five, though small ones can be far off."}, "notes": ["The gradients are for atoms at rest. Vzz is the tensor's principal value of largest size. A coupling is the size of eQVzz/h, for the isotope's tabulated quadrupole moment Q (Stone, IAEA, INDC(NDS)-0833, 2021).", "Spin–orbit coupling is left out, which can move the gradients at and beside Te. In our tests it moved some heavy elements' by next to nothing, and Bi's in Bi₂Se₃ by over half.", "The gradient at Pd is what is left of large parts that cancel. In our repeats of gradients over 0.3 × 10²¹ V/m² that passed our other checks, our DFT code's and VASP's sizes differed by over a quarter at 3 of 36 sites of Pd and 12 of 55 of Pt."], "caution": "Some of these results are doubtful; see the notes after them.", "values": {"sites": {"Cu": {"Vzz_1e21_V_per_m2": 0.43, "asymmetry": 0.0, "Vzz_axis": "along c", "isotope": "63Cu", "quadrupole_coupling_size_MHz": 2.27, "highest_NQR_line_MHz": 1.14}, "Pd": {"Vzz_1e21_V_per_m2": 1.58, "asymmetry": 0.0, "isotope": "105Pd", "quadrupole_coupling_size_MHz": 25.2, "highest_NQR_line_MHz": 7.56}, "Te": {"Vzz_1e21_V_per_m2": 14.1, "asymmetry": 0.41}}}, "structure": {"cell": {"a": 6.927, "c": 5.125}, "sites": [["Cu", "2c", "1/3", "2/3", 0], ["Pd", "1a", 0, 0, 0], ["Te", "6k", 0.3338, 0, 0.2709]], "relaxed_in": "r²SCAN+rVV10", "starting_structure": "a calculated one from the Alexandria database"}, "ground_state": {"method": "r²SCAN+rVV10", "program": "our DFT code", "energy_above_hull_meV_per_atom": 21, "magnetic_order": "none"}, "notes_on_the_results": {"notes": ["By Löwdin's projections, Cu's d orbitals hold 9.68 electrons, and dxy + dx²−y² − (dxz + dyz)/2 − dz² is −0.02, with z along the axis of Vzz. These counts move charge from anions to cations, so they compare only between sites with like neighbours, and to about 0.03 electron. A positive imbalance makes Vzz more positive, but uneven p orbitals, which aren't counted, often outweigh it.", "At Pd and Te, a coarser mesh of k-points may change the gradient by up to a quarter, or by 0.04 × 10²¹ V/m² where it is small."]}, "run_times": {"this_property": ["Our DFT code, r²SCAN+rVV10 single point with electric field gradients, 2 runs (9 atoms): 15 s (1,053 k-points) and 27 s (2,304 k-points) on 16 vCPUs (AMD EPYC).", "Our DFT code, r²SCAN+rVV10 single point (9 atoms, 490 k-points): 45 s on 4 vCPUs (AMD EPYC).", "Together these used 14 vCPU-minutes."]}}